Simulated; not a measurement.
{"material": "P6₃/mmc V₂AlC(0001) on Pm-3n Mo₃Ga(100)", "family": "joints between two conductors", "design": {"substrate": "Mo3Ga", "film": "V2AlC", "fit": 1}, "method": "One abrupt interface between two stoichiometric slabs in vacuum, at 0 K, with the film strained to the substrate. Indices are on the axes of each space group's standard setting. Each crystal was relaxed beforehand in r²SCAN+rVV10 in VASP. The learned potential PET-MAD ranked its faces and endings, and with D3 chose the arrangement, and but for magnetic metals and some other magnets set the film's thinning and inner displacements and each slab's far face, which DFT holds as they are. r²SCAN+rVV10 in our DFT code (PAW, 480 eV, dipole correction) relaxed up to 6 Å on each side of the interface, and the same atoms of each slab alone, for up to three pairs of endings. The values are those of the pair with the highest work of separation less the cost of its two cuts, which is the potential's less what the bare slabs gain in DFT.", "check_against_measurements": {"summary": "The works were compared with published values for 30 pairs. The 6 pairs of solid elements, whose values rest on estimated surface energies, were 0.27 J/m² off (root mean square), but the 24 of a metal on a carbide, nitride or boride, mostly measured as liquid drops and then raised by 28% (the median by which the solid metals' calculated surface energies exceed their liquids' measured surface tensions), were 1.3 J/m² too high on average, and their differences hardly beat predicting none (1.15 against 1.26 J/m²). The work functions of 41 faces, nearly all of elements, were 0.31 eV off, and 0.11 eV too low on average. Works between other compounds, and the distance, are unchecked. About a fifth of the library was added after this comparison: most of its magnets, ordered alloys and semimetals, every crystal of over 24 atoms, and those with Pr, Nd or a noble gas.", "properties": {"work of separation": {"bar": "missed, with an error in a change of 1.18 J/m², against a bar of 0.45 and 1.44 for predicting no change", "least_change_taken_as_resolved": "1.45 J/m²"}, "contact potential": {"bar": "missed, with an error in a change of 0.41 eV, against a bar of 0.30 and 0.82 for predicting no change", "least_change_taken_as_resolved": "0.45 eV"}}}, "warnings": ["Nothing tests how far the two crystals would react in time, or whether this interface could be grown. Other faces, endings or oxygen contents can give very different values."], "substrate": {"formula": "Mo3Ga", "space_group": "Pm-3n", "lattice_lengths_A": [4.935, 4.935, 4.935], "face": "(100)", "cells_in_the_ending": 1, "outer_planes_before_relaxing": "Mo₂Ga, Mo at 1.2 Å, Mo₂Ga at 2.5 Å", "on_the_relaxed_bare_face": "each element's outermost atom lies at a depth of 0.0 Å for Ga and 0.3 Å for Mo", "bare_work_function_eV": 4.71}, "film": {"formula": "V2AlC", "space_group": "P6_3/mmc", "lattice_lengths_A": [2.88, 2.88, 13.097], "face": "(0001)", "cells_in_the_ending": 1, "outer_planes_before_relaxing": "V, C at 1.1 Å, V at 2.3 Å", "on_the_relaxed_bare_face": "each element's outermost atom lies at a depth of 0.0 Å for V, 1.0 Å for C and 4.3 Å for Al", "note": "The lattice lengths are the unstrained crystal's, and the bare levels the strained film's.", "bare_work_function_eV": 4.85}, "fit": "10 cells of V₂AlC(0001) on 3 of Mo₃Ga(100), with [1-100] along [010], in 73.1 Å² and 140 atoms; the film is strained by +2.8% and −1.1% in the plane and −0.5% along its normal", "values": {"work_of_separation_J_per_m2": 5.14, "shortest_distance_across_A": 2.56, "contact_potential_eV": 0.14}, "standard_errors": {}, "definitions": {"work_of_separation_J_per_m2": "The energy to part the interface into two relaxed slabs, with the film still strained.", "shortest_distance_across_A": "The shortest distance between an atom of the substrate and one of the film.", "contact_potential_eV": "The film's work function less the substrate's, on the bare faces that join."}, "search": ["the learned potential PET-MAD, with D3's dispersion, relaxed 32 placings of 4 pairs of endings, and has a work of separation of 5.83 J/m² for this one", "Mo₃Ga ends, before relaxing and in one cell of its face, in Mo₂Ga, Mo at 1.2 Å, Mo₂Ga at 2.5 Å", "V₂AlC ends, before relaxing and in one cell of its face, in V, C at 1.1 Å, V at 2.3 Å"], "other_endings": ["in the same DFT with Mo₃Ga ending in Mo, Mo₂Ga at 1.2 Å, Mo at 2.5 Å, which ranks 0.64 J/m² behind: contact potential +0.66 eV and work of separation 4.52 J/m², with a bare work function of 4.20 eV for Mo₃Ga and V–Mo nearest across (its joined cell's furthest atom, of V, moved 0.37 Å)"], "bonding": "shortest distance across 2.56 Å (V–Ga, the film's atom first); contacts within 1.17 times their covalent radii and 0.7 Å of both atoms' shortest: V–Ga 12.3 per nm² at 2.56–3.18 Å, V–Mo 27.4 per nm² at 2.58–3.35 Å", "structure": {"cell_A": [[4.935, 0.0, 0.0], [0.0, 14.805, 0.0], [0.0, 0.0, 38.4]], "symbols": "Mo Mo Mo Ga Mo Mo Mo Ga Mo Mo Mo Ga Mo Mo Mo Ga Mo Mo Mo Ga Mo Mo Mo Ga Mo Mo Mo Ga Mo Mo Mo Ga Mo Mo Mo Ga Mo Mo Mo Ga Mo Mo Mo Ga Mo Mo Mo Ga Mo Mo Mo Ga Mo Mo Mo Ga Mo Mo Mo Ga Al V C V Al V C V Al V C V Al V C V Al V C V Al V C V Al V C V Al V C V Al V C V Al V C V Al V C V Al V C V Al V C V Al V C V Al V C V Al V C V Al V C V Al V C V Al V C V Al V C V", "substrate_atoms": 60, "positions_from_the_learned_potential_A": [[4.91, 2.46, 7.25], [2.47, 1.25, 8.41], [2.47, 3.69, 8.41], [0.0, 14.8, 8.27], [0.0, 2.47, 9.54], [1.23, 0.0, 10.79], [3.71, 0.0, 10.79], [2.47, 2.47, 10.83], [0.0, 2.47, 12.06], [2.47, 1.23, 13.26], [2.47, 3.7, 13.26], [0.0, 0.0, 13.26], [0.0, 2.47, 14.54], [1.28, 14.8, 15.67], [3.75, 14.8, 15.7], [2.47, 2.47, 15.66], [0.0, 2.47, 17.09], [2.61, 1.22, 18.02], [2.34, 3.69, 18.02], [0.16, 0.02, 18.14], [4.91, 7.4, 7.25], [2.47, 6.18, 8.41], [2.47, 8.62, 8.41], [0.0, 4.93, 8.27], [0.0, 7.4, 9.54], [1.23, 4.94, 10.79], [3.71, 4.94, 10.79], [2.47, 7.4, 10.83], [0.0, 7.4, 12.06], [2.47, 6.17, 13.26], [2.47, 8.64, 13.26], [0.0, 4.94, 13.26], [4.91, 7.4, 14.55], [1.18, 4.94, 15.71], [3.66, 4.94, 15.69], [2.43, 7.41, 15.66], [4.83, 7.39, 17.16], [2.31, 6.14, 17.98], [2.45, 8.64, 18.02], [4.79, 4.9, 18.16], [4.91, 12.33, 7.25], [2.47, 11.12, 8.41], [2.47, 13.56, 8.41], [0.0, 9.87, 8.27], [0.0, 12.34, 9.54], [1.23, 9.87, 10.79], [3.71, 9.87, 10.79], [2.47, 12.34, 10.83], [0.0, 12.34, 12.06], [2.47, 11.1, 13.26], [2.47, 13.57, 13.26], [0.0, 9.87, 13.26], [0.02, 12.34, 14.54], [1.23, 9.87, 15.71], [3.7, 9.87, 15.71], [2.5, 12.33, 15.65], [0.1, 12.35, 17.14], [2.47, 11.11, 18.03], [2.64, 13.59, 17.96], [4.93, 9.88, 18.14], [2.08, 0.23, 31.15], [1.26, 1.7, 28.96], [0.44, 0.22, 27.84], [2.09, 0.22, 26.72], [1.29, 1.7, 24.58], [2.08, 0.23, 22.43], [0.45, 0.22, 21.33], [1.24, 1.72, 20.17], [2.08, 3.19, 31.15], [1.26, 4.66, 28.96], [0.44, 3.18, 27.84], [2.09, 3.18, 26.72], [1.29, 4.66, 24.58], [2.1, 3.19, 22.43], [0.45, 3.2, 21.33], [1.28, 4.68, 20.27], [4.55, 1.71, 31.15], [3.73, 3.18, 28.96], [2.91, 1.7, 27.84], [4.56, 1.7, 26.72], [3.75, 3.18, 24.58], [4.57, 1.72, 22.42], [2.89, 1.72, 21.33], [3.73, 3.19, 20.17], [2.08, 6.15, 31.15], [1.26, 7.62, 28.96], [0.44, 6.14, 27.84], [2.09, 6.14, 26.72], [1.29, 7.62, 24.58], [2.1, 6.15, 22.44], [0.44, 6.16, 21.34], [1.23, 7.63, 20.18], [4.55, 4.67, 31.15], [3.73, 6.14, 28.96], [2.91, 4.66, 27.84], [4.56, 4.66, 26.72], [3.75, 6.14, 24.58], [4.56, 4.67, 22.44], [2.93, 4.67, 21.33], [3.71, 6.17, 20.18], [2.08, 9.11, 31.15], [1.26, 10.58, 28.96], [0.44, 9.11, 27.84], [2.09, 9.1, 26.72], [1.29, 10.58, 24.58], [2.09, 9.09, 22.46], [0.44, 9.09, 21.35], [1.28, 10.56, 20.25], [4.55, 7.63, 31.15], [3.73, 9.1, 28.96], [2.91, 7.63, 27.84], [4.56, 7.62, 26.72], [3.75, 9.1, 24.58], [4.56, 7.61, 22.45], [2.89, 7.62, 21.33], [3.7, 9.11, 20.26], [2.08, 12.07, 31.15], [1.26, 13.55, 28.96], [0.44, 12.07, 27.84], [2.09, 12.07, 26.72], [1.29, 13.55, 24.58], [2.1, 12.07, 22.43], [0.45, 12.05, 21.32], [1.27, 13.53, 20.17], [4.55, 10.59, 31.15], [3.73, 12.07, 28.96], [2.91, 10.59, 27.84], [4.56, 10.59, 26.72], [3.75, 12.07, 24.58], [4.57, 10.58, 22.45], [2.91, 10.59, 21.37], [3.74, 12.04, 20.18], [4.55, 13.55, 31.15], [3.73, 0.22, 28.96], [2.91, 13.55, 27.84], [4.56, 13.55, 26.72], [3.75, 0.22, 24.58], [4.57, 13.53, 22.42], [2.9, 13.53, 21.33], [3.7, 0.22, 20.28]], "relaxed_positions_A": [[4.91, 2.46, 7.25], [2.47, 1.25, 8.41], [2.47, 3.69, 8.41], [0.0, 14.8, 8.27], [0.0, 2.47, 9.54], [1.23, 0.0, 10.79], [3.71, 0.0, 10.79], [2.47, 2.47, 10.83], [0.0, 2.47, 12.06], [2.47, 1.23, 13.26], [2.47, 3.7, 13.26], [0.0, 0.0, 13.26], [-0.0, 2.47, 14.55], [1.28, 14.8, 15.69], [3.75, 14.81, 15.71], [2.47, 2.47, 15.67], [-0.0, 2.46, 17.11], [2.6, 1.21, 18.03], [2.33, 3.69, 18.05], [0.17, 0.03, 18.14], [4.91, 7.4, 7.25], [2.47, 6.18, 8.41], [2.47, 8.62, 8.41], [0.0, 4.93, 8.27], [0.0, 7.4, 9.54], [1.23, 4.94, 10.79], [3.71, 4.94, 10.79], [2.47, 7.4, 10.83], [0.0, 7.4, 12.06], [2.47, 6.17, 13.26], [2.47, 8.64, 13.26], [0.0, 4.94, 13.26], [4.91, 7.41, 14.58], [1.17, 4.94, 15.72], [3.64, 4.94, 15.7], [2.43, 7.4, 15.67], [4.8, 7.4, 17.24], [2.28, 6.15, 18.05], [2.41, 8.66, 18.06], [4.76, 4.89, 18.17], [4.91, 12.33, 7.25], [2.47, 11.12, 8.41], [2.47, 13.56, 8.41], [0.0, 9.87, 8.27], [0.0, 12.34, 9.54], [1.23, 9.87, 10.79], [3.71, 9.87, 10.79], [2.47, 12.34, 10.83], [0.0, 12.34, 12.06], [2.47, 11.1, 13.26], [2.47, 13.57, 13.26], [0.0, 9.87, 13.26], [0.02, 12.34, 14.56], [1.22, 9.87, 15.72], [3.69, 9.86, 15.72], [2.5, 12.33, 15.65], [0.1, 12.36, 17.13], [2.46, 11.13, 18.06], [2.65, 13.6, 17.99], [4.9, 9.91, 18.14], [2.11, 0.22, 31.18], [1.3, 1.69, 28.98], [0.48, 0.21, 27.87], [2.13, 0.21, 26.75], [1.32, 1.69, 24.61], [2.09, 0.21, 22.45], [0.46, 0.22, 21.33], [1.25, 1.74, 20.18], [2.11, 3.18, 31.18], [1.3, 4.65, 28.98], [0.48, 3.17, 27.87], [2.13, 3.17, 26.75], [1.32, 4.65, 24.61], [2.12, 3.17, 22.46], [0.47, 3.19, 21.34], [1.3, 4.69, 20.29], [4.58, 1.7, 31.18], [3.76, 3.17, 28.98], [2.95, 1.69, 27.87], [4.6, 1.69, 26.75], [3.79, 3.17, 24.61], [4.58, 1.7, 22.45], [2.91, 1.71, 21.34], [3.74, 3.18, 20.19], [2.11, 6.14, 31.18], [1.3, 7.61, 28.98], [0.48, 6.14, 27.87], [2.13, 6.13, 26.75], [1.32, 7.62, 24.61], [2.12, 6.14, 22.47], [0.47, 6.15, 21.36], [1.26, 7.61, 20.21], [4.58, 4.66, 31.18], [3.76, 6.13, 28.98], [2.95, 4.66, 27.87], [4.6, 4.65, 26.75], [3.79, 6.13, 24.61], [4.59, 4.66, 22.48], [2.96, 4.66, 21.35], [3.74, 6.17, 20.2], [2.11, 9.1, 31.18], [1.3, 10.58, 28.98], [0.48, 9.1, 27.87], [2.13, 9.1, 26.75], [1.32, 10.58, 24.61], [2.11, 9.09, 22.49], [0.47, 9.07, 21.37], [1.29, 10.53, 20.28], [4.58, 7.62, 31.18], [3.76, 9.1, 28.98], [2.95, 7.62, 27.87], [4.6, 7.62, 26.75], [3.79, 9.1, 24.61], [4.59, 7.61, 22.48], [2.92, 7.61, 21.36], [3.72, 9.09, 20.26], [2.11, 12.06, 31.18], [1.3, 13.54, 28.98], [0.48, 12.06, 27.87], [2.13, 12.06, 26.75], [1.32, 13.54, 24.61], [2.1, 12.06, 22.46], [0.46, 12.03, 21.32], [1.26, 13.51, 20.18], [4.58, 10.58, 31.18], [3.76, 12.06, 28.98], [2.95, 10.58, 27.87], [4.6, 10.58, 26.75], [3.79, 12.06, 24.61], [4.58, 10.58, 22.47], [2.93, 10.58, 21.38], [3.73, 12.04, 20.2], [4.58, 13.54, 31.18], [3.76, 0.21, 28.98], [2.95, 13.54, 27.87], [4.6, 13.54, 26.75], [3.79, 0.21, 24.61], [4.59, 13.53, 22.43], [2.91, 13.52, 21.34], [3.7, 0.21, 20.29]], "largest_force_eV_per_A": 0.04}, "run_times": ["structure search with the learned potential PET-MAD and D3 (140 atoms): 237 s on 16 vCPUs (AMD EPYC).", "r²SCAN+rVV10 relaxation of a slab in our DFT code, 5 runs (60 to 140 atoms): 57 to 1,075 s each on 16 vCPUs (Intel Xeon).", "r²SCAN+rVV10 single point of a slab in our DFT code, 5 runs (60 to 140 atoms): 31 to 637 s each on 16 vCPUs (Intel Xeon)."]}